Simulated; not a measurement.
{"formula": "Na2CdGe2Se6", "space_group": "Cc", "property": "relaxed structure and ground state", "method": {"name": "r²SCAN", "program": "VASP 6.6.1", "in_general": "The crystal is relaxed with density functional theory in VASP, a plane-wave PAW code, using r²SCAN, a meta-GGA functional, with spin. DFT starts from a learned potential's guess (PET-MAD or PET-OMat) where that lies near the starting structure, and from the starting structure too where the guess goes far. A few collinear magnetic orders are tried wherever a moment survives, and the relaxation keeps the starting symmetry unless such an order lowers it. All this is at 0 K, for perfectly ordered crystals, without zero-point energy, spin–orbit coupling, a Hubbard U or long-range dispersion forces. VASP gives the energies, forces and stresses, and our own optimiser moves the atoms and the cell, with the stress corrected for the finite cutoff."}, "structure": {"cell": {"a": 7.643, "b": 13.283, "c": 12.216, "beta": 98.58}, "sites": [["Na", "4a", 0, 0.006, 0], ["Na", "4a", 0.1082, 0.2998, 0.6328], ["Cd", "4a", 0.1676, 0.2505, 0.2883], ["Ge", "4a", 0.0437, 0.36, 0.0094], ["Ge", "4a", 0.3592, 0.0226, 0.7608], ["Se", "4a", 0.0918, 0.0569, 0.2724], ["Se", "4a", 0.1229, 0.432, 0.8434], ["Se", "4a", 0.3092, 0.3433, 0.1292], ["Se", "4a", 0.3458, 0.1883, 0.8147], ["Se", "4a", 0.3698, 0.2849, 0.4814], ["Se", "4a", 0.3894, 0.0037, 0.0694]], "relaxed_in": "r²SCAN", "starting_structure": "a measured one from the Crystallography Open Database", "before_relaxation": {"space_group": "Cc", "cell": {"a": 7.589, "b": 13.182, "c": 12.069, "beta": 98.83}, "sites": [["Na", "4a", 0, 0.0066, 0], ["Na", "4a", 0.1046, 0.2986, 0.6273], ["Cd", "4a", 0.1699, 0.2499, 0.2908], ["Ge", "4a", 0.0473, 0.3611, 0.0121], ["Ge", "4a", 0.3636, 0.0231, 0.764], ["Se", "4a", 0.0953, 0.0565, 0.2735], ["Se", "4a", 0.1267, 0.4323, 0.845], ["Se", "4a", 0.3107, 0.345, 0.1345], ["Se", "4a", 0.35, 0.1882, 0.82], ["Se", "4a", 0.3757, 0.2842, 0.4832], ["Se", "4a", 0.3901, 0.0022, 0.0713]]}}, "values": {"volume_Å3_per_atom": 27.87, "density_g_per_cm3": 4.21, "formation_energy_eV_per_atom": -0.726, "cohesive_energy_eV_per_atom": 3.1, "band_gap_eV": 1.91, "least_direct_gap_eV": 1.91, "magnetic_order": "none"}, "measured": ["Measured at an unlisted temperature: a = 7.589 Å, b = 13.182 Å, c = 12.069 Å and β = 98.83° (Li et al., Dalton Transactions, 2017; COD 7041836). The relaxed volume is 2.8% larger. In the measured cell, the relaxed fractional coordinates put every atom within 0.10 Å of its measured place."], "notes_on_the_results": {"notes": ["Relaxed Na₂CdGe₂Se₆: space group Cc, 22 atoms in the primitive cell, 27.87 Å³ per atom, 4.21 g/cm³", "Neighbours: Na1 has 6 Se at 2.95 to 3.37 Å. Na2 has 5 Se at 2.93 to 3.13 Å. Cd has 4 Se (1 at 2.64 and 3 at 2.66 Å) [CdSe₄ tetrahedron, angles 96 to 120°]. Ge1 and Ge2 have 4 Se at 2.30 to 2.43 Å [GeSe₄ tetrahedron, angles 98 to 116°]. Se1 and Se3 have 1 Ge at 2.32 to 2.33 Å, 1 Cd at 2.64 to 2.66 Å and 2 Na at 2.97 to 3.37 Å. Se2 and Se6 have 2 Ge at 2.40 to 2.43 Å (104 to 108° apart) and 2 Na at 2.97 to 3.36 Å. Se4 has 1 Ge at 2.30 Å, 1 Cd at 2.66 Å (Ge–Se–Cd 100°) and 1 Na at 3.04 Å. Se5 has 1 Ge at 2.34 Å, 1 Cd at 2.66 Å and 2 Na at 2.93 and 2.95 Å. The shortest Cd–Ge distance is 3.69 Å, Ge–Ge 3.82 Å and Na–Ge 3.90 Å.", "Formation energy: −0.726 eV per atom, from bcc Na (space group Im-3m), hcp Cd (space group P6_3/mmc), Ge (space group Fd-3m) and trigonal Se (space group P3_121).", "Magnetism: no moments survive from a start with parallel spins.", "Band gap (r²SCAN): 1.91 eV, direct, at Γ."]}, "run_times": {"this_calculation": ["The learned potential PET-MAD, first guess at the structure, which DFT may not use (22 atoms): 14 s on 4 vCPUs (AMD EPYC).", "VASP, r²SCAN single point, 2 runs (22 atoms): 3.8 min (12 k-points, spin-polarised, light settings) and 6.4 min (40 k-points) on 16 vCPUs (AMD EPYC).", "The learned potential PET-OMat, finite-difference Hessian to precondition DFT's relaxation (22 atoms): 12 s on 4 vCPUs (AMD EPYC).", "VASP, r²SCAN relaxation (22 atoms, 12 k-points, 3 steps): 7.8 min on 16 vCPUs (AMD EPYC).", "VASP, r²SCAN single point with band energies (22 atoms, 18 k-points, bands at 50 k-points): 14 min on 16 vCPUs (AMD EPYC).", "Together these used 8.4 vCPU-hours."]}}